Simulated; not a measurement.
{"formula": "RuRhP", "space_group": "Pnma", "property": "orbital make-up of the electronic states", "method": {"name": "r²SCAN, with Löwdin's projections of the states", "program": "our DFT code", "known_error": "In our tests on 61 crystals, our DFT code and VASP agreed within 0.05 eV on a centre and 1 point on a share nine times in ten, but another choice of orbitals often changes a share by 10 to 60% of itself, and typically moves a centre by 0.1 eV, or by 0.3 for an early metal's d and 0.7 for a metal's p."}, "notes": ["Our DFT code projects the states on free atoms' orbitals, made orthogonal by Löwdin's method, and our own script averages over energy, so counts and shares are approximate.", "A shell's centre is the mean energy of the middle 80% of its filled states, over all its element's atoms, and its marks are the means around their 10% and 90% points. Its count includes its share of the bonds, so a formally empty shell has one too.", "Energies are from the Fermi level, and states are counted down to −12 eV, or −17 for P 3p. A shell may have gaps between its marks, so its centre is a mean and needn't be a level. Weight in a distant band can pull a mark far out, and the centre too.", "Densities of states are of both spins, and are converged to about 5%, except beside narrow peaks and in dips. Those at the Fermi level are averaged over about 0.1 eV, so beside a steep edge they take in its tail.", "The rest of the states lies in shells that aren't named, such as most elements' outer s, or in no orbital, as between the atoms. Most metals' empty p shells aren't projected on, so their neighbours' counts and shares take in part of that weight."], "structure": {"cell": {"a": 6.103, "b": 3.855, "c": 6.769}, "sites": [["Ru", "4c", 0.1443, 0.25, 0.0698], ["Rh", "4c", 0.0429, 0.25, 0.6581], ["P", "4c", 0.2696, 0.25, 0.384]], "relaxed_in": "r²SCAN", "starting_structure": "a calculated one from the Alexandria database"}, "values": {"filled_shells": {"Ru 4d": {"electrons_per_atom": 7.2, "centre_eV": -3.16, "lower_mark_eV": -6.3, "upper_mark_eV": -0.8}, "Rh 4d": {"electrons_per_atom": 8.2, "centre_eV": -2.6, "lower_mark_eV": -5.4, "upper_mark_eV": -0.5}, "P 3p": {"electrons_per_atom": 3.3, "centre_eV": -5.66, "lower_mark_eV": -7.2, "upper_mark_eV": -2.4}}, "states_at_the_fermi_level_per_eV_per_atom": 0.49, "mean_states_per_eV_per_atom_in_ranges_from_the_fermi_level": {"−1.5 to 0 eV": 0.89, "−0.3 to 0 eV": 0.81, "0 to 0.3 eV": 0.47, "0 to 1.5 eV": 0.47}, "shares_at_the_fermi_level_percent": {"Rh 4d": 49, "Ru 4d": 40, "P 3p": 5, "the rest": 6}, "states_at_the_fermi_level_per_eV_per_atom_of_its_element": {"Ru 4d": 0.58, "Rh 4d": 0.72, "P 3p": 0.074}}, "ground_state": {"method": "r²SCAN", "program": "our DFT code", "energy_above_hull_meV_per_atom": 88, "magnetic_order": "none"}, "notes_on_the_results": {"notes": ["Within 1.5 eV of the Fermi level the density of states, per eV and atom and averaged over about 0.1 eV, is highest (1.37) at −0.45 eV. It stays above half of that from −0.68 to −0.08 eV. Within 1.5 eV of the Fermi level it is lowest (0.12) at the upper end of that range."]}, "run_times": {"this_property": ["Our DFT code, r²SCAN single point with density of states (12 atoms, 324 k-points, 1,870-point k-mesh for the density of states): 48 s on 16 vCPUs (Intel Xeon)."]}}